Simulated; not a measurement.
{"formula": "MgCuAs", "space_group": "P6_3mc", "property": "orbital make-up of the electronic states", "method": {"name": "r²SCAN, with Löwdin's projections of the states", "program": "our DFT code", "known_error": "In our tests on 61 crystals, our DFT code and VASP agreed within 0.05 eV on a centre and 1 point on a share nine times in ten, but another choice of orbitals often changes a share by 10 to 60% of itself, and typically moves a centre by 0.1 eV, or by 0.3 for an early metal's d and 0.7 for a metal's p."}, "notes": ["Our DFT code projects the states on free atoms' orbitals, made orthogonal by Löwdin's method, and our own script averages over energy, so counts and shares are approximate.", "A shell's centre is the mean energy of the middle 80% of its filled states, over all its element's atoms, and its marks are the means around their 10% and 90% points. Its count includes its share of the bonds, so a formally empty shell has one too.", "Energies are from the valence-band top, and states are counted down to −12 eV, or −17 for As 4s and As 4p. A shell may have gaps between its marks, so its centre is a mean and needn't be a level. Weight in a distant band can pull a mark far out, and the centre too.", "The shares of the highest filled and the lowest empty state are means over any states that are degenerate with them. Those within 0.3 eV can differ, since a flatter band nearby can outweigh that state.", "The rest of the states lies in shells that aren't named, such as most elements' outer s, or in no orbital, as between the atoms. Most metals' empty p shells aren't projected on, so their neighbours' counts and shares take in part of that weight."], "caution": "Some of these results are doubtful; see the notes after them.", "values": {"filled_shells": {"Cu 3d": {"electrons_per_atom": 9.8, "centre_eV": -3.8, "lower_mark_eV": -4.9, "upper_mark_eV": -2.6}, "As 4s": {"electrons_per_atom": 1.8, "centre_eV": -12.07, "lower_mark_eV": -13.0, "upper_mark_eV": -7.1}, "As 4p": {"electrons_per_atom": 4.7, "centre_eV": -4.15, "lower_mark_eV": -6.7, "upper_mark_eV": -1.5}}, "shares_within_0.3_eV_of_the_valence_band_top_percent": {"As 4p": 73, "Cu 3d": 23, "the rest": 4}, "shares_within_0.3_eV_of_the_conduction_band_bottom_percent": {"As 4p": 33, "As 4s": 28, "Cu 3d": 8, "the rest": 31}, "shares_of_the_highest_filled_state_percent": {"As 4p": 74, "Cu 3d": 24, "the rest": 2}, "shares_of_the_lowest_empty_state_percent": {"As 4p": 34, "As 4s": 30, "Cu 3d": 9, "the rest": 28}}, "structure": {"cell": {"a": 4.098, "c": 6.738}, "sites": [["Mg", "2a", 0, 0, 0], ["Cu", "2b", "1/3", "2/3", 0.1827], ["As", "2b", "1/3", "2/3", 0.7963]], "relaxed_in": "r²SCAN", "starting_structure": "a calculated one from the Alexandria database"}, "ground_state": {"method": "r²SCAN", "program": "our DFT code", "energy_above_hull_meV_per_atom": 45, "magnetic_order": "none"}, "notes_on_the_results": {"notes": ["At the conduction-band bottom the band is so light that few k-points lie near it, so the shares within 0.3 eV of it may be off by 10 points.", "The remaining notes are on the crystal's structure and ground state.", "Another structure of this formula, in space group Pnma, lies 30 meV per atom below the crystal.", "In r²SCAN, a gap as narrow as this crystal's is often half the real one, or less."]}, "run_times": {"this_property": ["Our DFT code, r²SCAN single point with density of states (6 atoms, 600 k-points, 2,304-point k-mesh for the density of states): 26 s on 4 vCPUs (AMD EPYC)."]}}